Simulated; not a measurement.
{"formula": "Nb3Al2C", "space_group": "P4_132", "property": "electric field gradients and quadrupole couplings", "method": {"name": "r²SCAN", "program": "dft", "known_error": "In our tests on 74 crystals, 83 quadrupole couplings of various elements lay typically 10% from the measured ones, and within 25% four times in five, though small ones can be far off."}, "notes": ["The gradients are for atoms at rest. Vzz is the tensor's principal value of largest size. A coupling is the size of eQVzz/h, for the isotope's tabulated quadrupole moment Q (Stone, IAEA, INDC(NDS)-0833, 2021)."], "caution": "Some of these results are doubtful; see the notes after them.", "structure": {"cell": {"a": 7.095}, "sites": [["Nb", "12d", 0.125, 0.2055, 0.4555], ["Al", "8c", 0.0707, 0.0707, 0.0707], ["C", "4a", 0.375, 0.375, 0.375]], "relaxed_in": "r²SCAN", "starting_structure": "a calculated one from the Materials Project"}, "values": {"sites": {"Nb": {"Vzz_1e21_V_per_m2": -15.2, "asymmetry": 0.92, "isotope": "93Nb", "quadrupole_coupling_size_MHz": 118, "highest_NQR_line_MHz": 18.2}, "Al": {"Vzz_1e21_V_per_m2": -1.24, "asymmetry": 0.0, "Vzz_axis": "along ⟨111⟩", "isotope": "27Al", "quadrupole_coupling_size_MHz": 4.39, "highest_NQR_line_MHz": 1.32}, "C": {"Vzz_1e21_V_per_m2": -0.85, "asymmetry": 0.0}}}, "ground_state": {"method": "r²SCAN", "program": "dft", "energy_above_hull_meV_per_atom": 0, "magnetic_order": "none"}, "notes_on_the_results": {"notes": ["By Löwdin's projections, Al's p orbital along the axis of Vzz holds 0.87 electrons, and the two across it 0.76 each on average. These counts move charge from anions to cations, so they compare only between sites with like neighbours, and to about 0.03 electron. So small an imbalance says little about the gradient.", "At Nb and C, a coarser mesh of k-points may change the gradient by up to a quarter, or by 0.04 × 10²¹ V/m² where it is small.", "Where the asymmetry is near 1, Vzz's sign and axis say little."]}, "run_times": {"this_property": ["r²SCAN single point with electric field gradients (24 atoms, 9×9×9 k-mesh): 16 s on 16 vCPUs (AMD EPYC).", "r²SCAN single point with electric field gradients (24 atoms, 256 k-points): 28 s on 4 vCPUs (Intel Xeon).", "r²SCAN single point (24 atoms, 256 k-points): 38 s on 4 vCPUs (Intel Xeon).", "Together these used 8.7 vCPU-minutes."]}}